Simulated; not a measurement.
{"formula": "Cs2CdSnCl6", "space_group": "Fm-3m", "property": "electric field gradients and quadrupole couplings", "method": {"name": "r²SCAN+rVV10", "program": "dft", "known_error": "In our tests on 74 crystals, 83 quadrupole couplings of various elements lay typically 10% from the measured ones, and within 25% four times in five, though small ones can be far off."}, "notes": ["The gradients are for atoms at rest. Vzz is the tensor's principal value of largest size. A coupling is the size of eQVzz/h, for the isotope's tabulated quadrupole moment Q (Stone, IAEA, INDC(NDS)-0833, 2021).", "Spin–orbit coupling is left out, which can move the gradients at and beside Sn. In our tests it moved some heavy elements' by next to nothing, and Bi's in Bi₂Se₃ by over half.", "The remaining notes are on the crystal's structure and ground state.", "The gap of a halide in r²SCAN+rVV10 is typically 25 to 35% too narrow, by our tests."], "structure": {"cell": {"a": 10.741}, "sites": [["Cs", "8c", 0.25, 0.25, 0.25], ["Cd", "4a", 0, 0, 0], ["Sn", "4b", 0.5, 0.5, 0.5], ["Cl", "24e", 0.2427, 0, 0]], "relaxed_in": "r²SCAN+rVV10", "starting_structure": "a calculated one from the Alexandria database"}, "values": {"sites": {"Cs": {"Vzz_1e21_V_per_m2": 0.0}, "Cd": {"Vzz_1e21_V_per_m2": 0.0}, "Sn": {"Vzz_1e21_V_per_m2": 0.0}, "Cl": {"Vzz_1e21_V_per_m2": 10.8, "asymmetry": 0.0, "Vzz_axis": "along ⟨100⟩ (along its bonds to Cd and Sn)", "isotope": "35Cl", "quadrupole_coupling_size_MHz": 21.3, "highest_NQR_line_MHz": 10.6}}}, "ground_state": {"method": "r²SCAN+rVV10", "program": "dft", "energy_above_hull_meV_per_atom": 12, "magnetic_order": "none"}, "notes_on_the_results": {"notes": ["Among the atoms of Cl, Vzz lies along 3 different directions.", "By Löwdin's projections, Cl's p orbital along the axis of Vzz holds 1.74 electrons, and the two across it 1.90 each on average. These counts move charge from anions to cations, so they compare only between sites with like neighbours, and to about 0.03 electron. In our tests an imbalance of under 0.2 electron followed the gradient poorly."]}, "run_times": {"this_property": ["r²SCAN+rVV10 single point with electric field gradients (10 atoms, 5×5×5 k-mesh): 18 s on 4 vCPUs (Intel Xeon).", "r²SCAN+rVV10 single point (10 atoms, 5×5×5 k-mesh): 22 s on 4 vCPUs (Intel Xeon).", "Together these used 2.7 vCPU-minutes."]}}